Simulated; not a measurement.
{"formula": "Mn4(PO4)3", "space_group": "P-1", "property": "orbital make-up of the electronic states", "method": {"name": "r²SCAN+U (U = 1.7 eV on Mn), with Löwdin's projections of the states", "program": "our DFT code", "known_error": "In our tests on eleven compounds of Cr to Ni, VASP's U, which acts on other orbitals than our DFT code's, gave the d states 1 to 9 points more of the valence edge, in one made the lowest empty state another band's, and moved the d states' centre up by up to 0.4 eV and the anion's p down by up to 0.6 in the five where those were compared, while another choice of orbitals often changes a share by 10 to 60% of itself."}, "notes": ["Our DFT code projects the states on free atoms' orbitals, made orthogonal by Löwdin's method, and our own script averages over energy, so counts and shares are approximate.", "A shell's centre is the mean energy of the middle 80% of its filled states, over all its element's atoms, and its marks are the means around their 10% and 90% points. Its count includes its share of the bonds, so a formally empty shell has one too.", "What a shell has below the lowest energy that is counted, as in the 2s bands of N, O and F, is left out, so its count can be short.", "Energies are from the valence-band top, and states are counted down to −12 eV. A shell may have gaps between its marks, so its centre is a mean and needn't be a level. Weight in a distant band can pull a mark far out, and the centre too.", "The U lowers the filled states of the shell that it acts on and raises the empty ones, so these figures depend on its size.", "The shares of the highest filled and the lowest empty state are means over any states that are degenerate with them. Those within 0.3 eV can differ, since a flatter band nearby can outweigh that state.", "The rest of the states lies in shells that aren't named, such as most elements' outer s, or in no orbital, as between the atoms. Most metals' empty p shells aren't projected on, so their neighbours' counts and shares take in part of that weight.", "The remaining notes are on the crystal's structure and ground state.", "In our tests on oxides, the gap in r²SCAN with a U missed measured ones by 0.5 eV on average, and was about as often too wide as too narrow.", "r²SCAN+U can choose the wrong magnetic order, or give one to a crystal that really has none."], "caution": "The crystal's structure or ground state is in some doubt; see the notes after the results.", "values": {"filled_shells": {"Mn 3d": {"electrons_per_atom": 5.1, "centre_eV": -2.75, "lower_mark_eV": -5.8, "upper_mark_eV": -0.7}, "P 3p": {"electrons_per_atom": 1.0, "centre_eV": -6.27, "lower_mark_eV": -7.5, "upper_mark_eV": -3.1}, "O 2p": {"electrons_per_atom": 5.1, "centre_eV": -4.09, "lower_mark_eV": -7.6, "upper_mark_eV": -1.4}}, "shares_within_0.3_eV_of_the_valence_band_top_percent": {"Mn 3d": 55, "O 2p": 40, "P 3p": 1, "the rest": 5}, "shares_within_0.3_eV_of_the_conduction_band_bottom_percent": {"Mn 3d": 55, "O 2p": 36, "P 3p": 1, "the rest": 8}, "shares_of_the_highest_filled_state_percent": {"Mn 3d": 53, "O 2p": 42, "the rest": 4}, "shares_of_the_lowest_empty_state_percent": {"Mn 3d": 56, "O 2p": 34, "P 3p": 1, "the rest": 8}}, "structure": {"cell": {"a": 7.646, "b": 8.147, "c": 9.602, "alpha": 109.64, "beta": 113.73, "gamma": 93.24}, "sites": [["Mn", "2i", 0.0301, 0.2991, 0.4531], ["Mn", "2i", 0.2682, 0.4145, 0.9186], ["Mn", "2i", 0.287, 0.0399, 0.9281], ["Mn", "2i", 0.3082, 0.1149, 0.2952], ["P", "2i", 0.0193, 0.757, 0.9418], ["P", "2i", 0.2932, 0.0366, 0.6021], ["P", "2i", 0.4061, 0.642, 0.752], ["O", "2i", 0.0744, 0.214, 0.2275], ["O", "2i", 0.0911, 0.5878, 0.9104], ["O", "2i", 0.1306, 0.241, -0.01], ["O", "2i", 0.1509, 0.8574, 0.5137], ["O", "2i", 0.1892, 0.5559, 0.6257], ["O", "2i", 0.1877, 0.9259, 0.0595], ["O", "2i", 0.2506, 0.1439, 0.4885], ["O", "2i", 0.2734, 0.1514, 0.7584], ["O", "2i", 0.4228, 0.8321, 0.8728], ["O", "2i", 0.4742, 0.5273, 0.8548], ["O", "2i", 0.4675, 0.3371, 0.3323], ["O", "2i", 0.4936, 0.9822, 0.3491]], "relaxed_in": "r²SCAN+U (U = 1.7 eV on Mn)", "starting_structure": "a calculated one from the Materials Project"}, "ground_state": {"method": "r²SCAN+U", "program": "our DFT code", "energy_above_hull_meV_per_atom": 36, "magnetic_order": "antiferromagnetic"}, "notes_on_the_results": {"notes": ["The remaining notes are on the crystal's structure and ground state.", "Another structure of this formula, one from the Materials Project in space group Cc, lies 23 meV per atom below the crystal.", "The electrons with a U may settle in several states, and this is the lowest that a search found in this cell."]}, "run_times": {"this_property": ["Our DFT code, r²SCAN+U single point with density of states (76 atoms, 48 k-points, 224-point k-mesh for the density of states, spin-polarised): 18 min on 16 vCPUs (AMD EPYC)."]}}